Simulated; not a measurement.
{"formula": "Ti6CoGa2", "space_group": "P-62m", "property": "a calculation that gave no result", "of": {"calculation": "magnetocrystalline anisotropy", "settings": {"functional": "r2SCAN", "self-consistent": false}}, "method": {"name": "magnetocrystalline anisotropy, for the crystal as relaxed in r²SCAN", "program": "dft"}, "notes": ["The remaining notes are on the crystal's structure and ground state.", "r²SCAN puts the magnetic metals Cr, Fe and Co too low in energy beside many of their compounds, so one that has been made can seem unstable, most of all where that element is among its competing phases.", "r²SCAN can give a metal moments that are too large, or that the real one lacks, and can choose the wrong order."], "structure": {"cell": {"a": 7.31, "c": 3.086}, "sites": [["Ti", "3f", 0.3964, 0, 0], ["Ti", "3g", 0.7488, 0, 0.5], ["Co", "1a", 0, 0, 0], ["Ga", "2d", "1/3", "2/3", 0.5]], "relaxed_in": "r²SCAN", "starting_structure": "a calculated one from the Alexandria database"}, "ground_state": {"method": "r²SCAN", "program": "dft", "energy_above_hull_meV_per_atom": 22, "magnetic_order": "antiferromagnetic"}, "notes_on_the_results": {"notes": ["The anisotropy is not settled, since the spins' response to spin–orbit coupling could not be solved."]}, "run_times": {"this_calculation": ["r²SCAN single point with force-theorem magnetic anisotropy, stopped by an error (18 atoms, 135 k-points, spin-polarised): 1.9 min on 16 vCPUs (AMD EPYC)."]}}